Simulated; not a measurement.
{"formula": "CaSi(BO3)2", "space_group": "R-3", "property": "point defect", "of": {"defect": "Li on Ca's site"}, "method": {"name": "HSE06 supercell at one k-point, with the atoms held where r²SCAN left them after a search in PBEsol, and corrected for its size", "program": "VASP 6.6.1, with our DFT code for the band gap and the permittivities, and pydefect 0.10.1 for the correction", "known_error": "Only two deep acceptors' levels were checked, which were 0.06 and 0.13 eV deeper than measured; it binds localised holes less deeply than our study in r²SCAN, by up to 2 eV in the widest gaps."}, "notes": ["Charges from +1 to −1 were calculated, in a supercell of 110 atoms whose images lie 10.6 Å apart. There, at one mean-value k-point, away from Γ, VASP relaxed eleven defect structures with PBEsol, and then, with r²SCAN, the best at each charge that the defect held. A relaxation stops, often at its first step in the second functional, once it is predicted to gain under 4 meV more in the first or 8 meV in the second, and that gain is counted. One that runs out of steps may have up to 50 meV left. The size correction (after Kumagai and Oba) uses a static permittivity of 7.3 to 9.0 by axis.", "Only the nearest neighbours are listed, so longer bonds may be left out.", "The remaining notes are on the crystal's structure and ground state.", "The gap in r²SCAN is typically 20 to 30% too narrow, by our tests."], "caution": "Some of these results are doubtful; see the notes after them.", "values": {"host_band_gap_eV": 7.85, "stable_charges": [0, -1], "further_charges_may_be_stable": true, "transition_levels": [{"charges": "0/-1", "above_valence_band_eV": 1.0, "below_conduction_band_eV": 6.86}]}, "structure": {"cell": {"a": 4.616, "c": 15.314}, "sites": [["Ca", "3a", 0, 0, 0], ["Si", "3b", 0, 0, 0.5], ["B", "6c", 0, 0, 0.2307], ["O", "18f", 0.0102, 0.4048, 0.9016]], "relaxed_in": "r²SCAN", "starting_structure": "a calculated one from the Open Quantum Materials Database"}, "ground_state": {"method": "r²SCAN", "program": "our DFT code", "energy_above_hull_meV_per_atom": 68, "magnetic_order": "none"}, "notes_on_the_results": {"notes": ["VASP then ran HSE06 on two of the defect's structures and on the perfect cell, with the atoms held. Those are the states that were stable in r²SCAN or might become so, and the hybrid hasn't tested any other charge. The valence-band top is the perfect cell's highest level, moved by r²SCAN's step from its k-point to the true top, and the gap of 7.9 eV is HSE06's by our DFT code.", "As the Fermi level rises through the gap, the defect's charge goes from 0 to −1. (0/−1) lies 1.00 eV above the valence-band top and 6.86 eV below the conduction-band bottom. No positive state was found to be stable in the gap (but no starting structure put a second hole into the first one's distortion).", "Counting from the valence-band top, the study from r²SCAN's energies, in the same gap, has (0/−1) at 1.81 eV. That study's energy at a charge of 0 isn't plain r²SCAN's, whose self-interaction tends to spread a carrier. The trapped hole's energy is taken from its orbital, as calculated in the same structure without that carrier.", "At a charge of −1, it has 6 O at 2.33 to 2.38 Å, where Ca had 6 O at 2.38 Å. At a charge of 0, with one unpaired electron and 71% of the atoms' spin on one O, it has 3 O at 1.99 to 2.12 Å, where Ca had 6 O at 2.38 Å (of which 3 O are now 2.67 to 2.84 Å away), and lies 0.5 Å off the site.", "With self-interaction taken out, the study in r²SCAN traps a hole 1.81 eV from the valence-band top, at a charge of 0. Methods can differ by half an eV or more on such a carrier, even on one structure.", "HSE06 often makes so wide a gap too narrow, by a few tenths of an eV or, in the widest, by over 2 eV, so levels may lie further from one edge or both than is given, and one just inside the true gap may be missed."]}, "run_times": {"this_property": ["Our DFT code, r²SCAN single point (10 atoms, 100 k-points): 5 s on 4 vCPUs (AMD EPYC).", "Our DFT code, HSE06 single point with band energies (10 atoms, 4×4×4 k-mesh, bands at 2 k-points): 29 s on 16 vCPUs (AMD EPYC).", "Our DFT code, r²SCAN single point with band energies (10 atoms, 200 k-points, bands at 4 k-points): 9 s on 4 vCPUs (AMD EPYC).", "Our DFT code, r²SCAN DFPT Γ-point phonons, permittivity and Born charges with their ground state (10 atoms, 100 k-points, further k-points of its own for the field's response): 13 s on 16 vCPUs (AMD EPYC).", "pydefect, finite-size charge corrections, 16 runs: 2 to 3 s each on 4 vCPUs, summing to 45 s.", "Its runs, timed or not, include those on the perfect crystal, and the semilocal search for the defect's structures."]}}